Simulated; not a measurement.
{"series": "Core levels after adsorption of the compounds MCp2 on amorphous Al₂O₃ with 7.2 OH per nm²", "what_changes": "the central atom M", "about": "These values are gathered from the members' own records, and the series may have further members that aren't given here. A pair of members is compared in the methods that have both. The methods disagree on it if two put it in opposite orders, each by more than any stated margin, and it's otherwise too close to tell if one is within that margin. Signs are counted likewise. A percentage is null where the mean size is within the margin. Agreement between methods doesn't show that they're right.", "quantities": [{"quantity": "shift of the named atom's line from the free molecule's, in eV", "methods_and_checks": ["Plane-wave PAW DFT in VASP 6.6.1, as the difference of total energies with and without a core hole, corrected on a surface for the hole's periodic images. Each functional takes the same structure, which r²SCAN+rVV10 in our DFT code relaxed, mostly from a learned potential's proposal. Each element's binding energies are tied to one measured line, so the functionals' agreement on their size shows little, and it's their changes between members that test them. The runs have a frozen core, and on our test molecules r²SCAN's 2p shifts of Al, Si, P and S were on average 6 to 7% larger than all-electron PySCF's, by up to 0.6 eV, and some metals' were off by as large a share or more. A small shift whose initial- and final-state parts nearly cancel can be off by a larger one. A member with unlike atoms of an element gives the sort that its note names. Unless the quantity names an element, that atom can be of another element from one member to the next, as the one that binds comes first. Outside metals each face has its own zero, its vacuum level, so a change of binding energy between faces includes that of their potentials, and spectra wouldn't show it as it stands. Members can differ in their site and coverage, and their own records have the known errors."], "members": [{"member": "MgCp2", "note": "2p3/2 of Mg in MgCp2, bonded to 2 C, and to 4 O of the surface; counted from free MgCp2's Mg bonded to 10 C; its own record has a doubt; its sort is unchecked against measurements", "r²SCAN": -1.17, "HSE06": -1.05, "PBEsol": -1.28}, {"member": "RuCp2", "note": "3d5/2 of Ru in RuCp2 (which has no bond to the surface), bonded to 10 C; counted from free RuCp2's Ru bonded to 10 C; its sort is unchecked against measurements", "r²SCAN": -0.52, "HSE06": -0.52, "PBEsol": -0.58}], "agreement": {"margin": 0.1, "all methods": {"on_each_member's_sign": {"agree": 2, "disagree": 0}, "on_each_pair's_order": {"agree": 1, "disagree": 0}}, "HSE06 against r²SCAN": {"on_each_member's_sign": {"agree": 2, "disagree": 0}, "on_each_pair's_order": {"agree": 1, "disagree": 0}, "mean_difference": 0.06, "mean_absolute_difference_as_percent_of_the_mean_size": 7.1, "mean_absolute_difference_in_changes_between_members_as_percent_of_their_mean_size": 18.5}, "PBEsol against r²SCAN": {"on_each_member's_sign": {"agree": 2, "disagree": 0}, "on_each_pair's_order": {"agree": 1, "disagree": 0}, "mean_difference": -0.085, "mean_absolute_difference_as_percent_of_the_mean_size": 10.1, "mean_absolute_difference_in_changes_between_members_as_percent_of_their_mean_size": 7.7}}}, {"quantity": "C 1s binding energy from the clean face's vacuum level, in eV", "methods_and_checks": ["Plane-wave PAW DFT in VASP 6.6.1, as the difference of total energies with and without a core hole, corrected on a surface for the hole's periodic images. Each functional takes the same structure, which r²SCAN+rVV10 in our DFT code relaxed, mostly from a learned potential's proposal. Each element's binding energies are tied to one measured line, so the functionals' agreement on their size shows little, and it's their changes between members that test them. The runs have a frozen core, and on our test molecules r²SCAN's 2p shifts of Al, Si, P and S were on average 6 to 7% larger than all-electron PySCF's, by up to 0.6 eV, and some metals' were off by as large a share or more. A small shift whose initial- and final-state parts nearly cancel can be off by a larger one. A member with unlike atoms of an element gives the sort that its note names. Unless the quantity names an element, that atom can be of another element from one member to the next, as the one that binds comes first. Outside metals each face has its own zero, its vacuum level, so a change of binding energy between faces includes that of their potentials, and spectra wouldn't show it as it stands. Members can differ in their site and coverage, and their own records have the known errors."], "members": [{"member": "MgCp2", "note": "1s of C in MgCp2, bonded to H and 2 C, and to Al of the surface; its own record has a doubt; its sort is unchecked against measurements", "r²SCAN": 288.35, "HSE06": 288.4, "PBEsol": 288.48}, {"member": "RuCp2", "note": "1s of C in RuCp2 (which has no bond to the surface), bonded to H, 2 C and Ru; its sort is unchecked against measurements", "r²SCAN": 289.42, "HSE06": 289.49, "PBEsol": 289.48}], "agreement": {"margin": 0.1, "all methods": {"on_each_member's_sign": {"agree": 2, "disagree": 0}, "on_each_pair's_order": {"agree": 1, "disagree": 0}}, "HSE06 against r²SCAN": {"on_each_member's_sign": {"agree": 2, "disagree": 0}, "on_each_pair's_order": {"agree": 1, "disagree": 0}, "mean_difference": 0.06, "mean_absolute_difference_as_percent_of_the_mean_size": 0.0, "mean_absolute_difference_in_changes_between_members_as_percent_of_their_mean_size": 1.9}, "PBEsol against r²SCAN": {"on_each_member's_sign": {"agree": 2, "disagree": 0}, "on_each_pair's_order": {"agree": 1, "disagree": 0}, "mean_difference": 0.095, "mean_absolute_difference_as_percent_of_the_mean_size": 0.0, "mean_absolute_difference_in_changes_between_members_as_percent_of_their_mean_size": 6.5}}}]}